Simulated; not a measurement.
{"formula": "Ti3In", "space_group": "P2_1/m", "property": "magnetic ground state among collinear orders", "method": {"name": "r²SCAN", "program": "dft", "known_error": "On metals with no moment on V to Ni or in an f shell in our tests, it told rightly whether a magnet has a net moment or is an antiferromagnet in 4 of 7, gave moments to 7 of 18 that have no magnetic order, and made weak magnets' moments several times too large. Its competing phases and elements may have used any of our builds. Put on one zero, their energies agreed within 0.13 meV per atom in nine of ten, but about one magnetic run in fifty ended in another state."}, "notes": ["The moments are spins alone, and a site's is that within a sphere whose radius is about 0.4 of its atom's shortest bond.", "A label such as Ti3 counts that element's sites, in the structure's order.", "r²SCAN can give a metal moments that are too large, or that the real one lacks, and can choose the wrong order."], "caution": "Some of these results are doubtful; see the notes after them.", "values": {"magnetic_order": "antiferromagnetic", "kind_of_order_is_decided_in_this_method": true, "net_moment_μB_per_formula_unit": 0.0, "site_moments_μB": {"Ti3": [0.89, -0.89], "Ti1": [0.82, -0.82], "Ti2": [0.71, -0.71]}, "list_of_orders": [{"order": "spins opposed in none of the Ti–Ti pairs at 2.82 Å, all at 2.96 Å, all at 3.01 Å, all at 3.06 Å, half at 4.06 Å and none at 4.79 Å (0.7 μB on only 2/3 of the Ti)", "energy_meV_per_magnetic_atom": -4.3}, {"order": "spins opposed in 2/3 of the Ti–Ti pairs at 2.82 Å, all at 2.96 Å, none at 3.01 Å, all at 3.06 Å, all at 4.06 Å and none at 4.79 Å (0.6 μB on Ti)", "energy_meV_per_magnetic_atom": -1.2}, {"order": "spins opposed in none of the Ti–Ti pairs at 2.82 Å, all at 2.96 Å, all at 3.01 Å, all at 3.06 Å, none at 4.06 Å and none at 4.79 Å (0.5 μB on Ti)", "energy_meV_per_magnetic_atom": 0}, {"order": "spins opposed in 1/3 of the Ti–Ti pairs at 2.82 Å, all at 2.96 Å, half at 3.01 Å, all at 3.06 Å, half at 4.06 Å and all at 4.79 Å (0.4 μB on Ti)", "energy_meV_per_magnetic_atom": 4.3}]}, "structure": {"cell": {"a": 5.358, "b": 4.752, "c": 5.768, "beta": 92.63}, "sites": [["Ti", "2e", 0.1363, 0.25, 0.4703], ["Ti", "2e", 0.1569, 0.25, 0.9766], ["Ti", "2e", 0.6529, 0.25, 0.2383], ["In", "2e", 0.658, 0.25, 0.7412]], "relaxed_in": "r²SCAN", "starting_structure": "a calculated one from the Open Quantum Materials Database"}, "ground_state": {"method": "r²SCAN", "program": "dft", "energy_above_hull_meV_per_atom": 0}, "notes_on_the_results": {"notes": ["By their coarse meshes of k-points, the list's energies can be several meV off.", "The crystal's relaxation began in space group Pmmn with 8 atoms in the primitive cell, and didn't keep that symmetry.", "Spins are parallel out to 2.82 Å, and opposed in all of the Ti1–Ti3 pairs at 2.86 Å and in none of the Ti2–Ti3 pairs at 2.89 Å.", "This is the lowest state found from 28 collinear starts. The list's distances and energies, per Ti, are from rougher runs with fewer k-points, on the structure relaxed from parallel spins. The order that ends lowest has 1/3 at 2.82 Å, all at 2.96 Å, half at 3.01 Å, all at 3.06 Å, half at 4.06 Å and none at 4.79 Å opposed. With the two compared states relaxed and with the full k-points, this state lies 11.2 meV per Ti below the state that parallel spins led to. Some spins of a parallel start turned over by themselves, so there is no relaxed parallel state to compare with. The list leaves out further states, from +5.1 up."]}}